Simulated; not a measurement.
{"formula": "Y8PdAg2", "space_group": "C2/m", "property": "magnetic ordering temperature, exchange couplings and magnons", "method": {"name": "r²SCAN linear response, with a classical Monte Carlo", "program": "The DFT code and UppASD 6.0.2"}, "notes": ["The spins are turned slightly, with all the electrons free to relax, and the energy is mapped on E = −Σ J e·e over pairs of unit vectors, so a positive J favours parallel spins.", "The response is on a k-mesh of 360 points, with 122 empty bands and a smearing of 0.1 eV.", "The model leaves out anisotropy, which can hold a collinear order against a small gain.", "The Curie–Weiss temperature is much rougher than an ordering temperature, and can have the wrong sign where couplings compete.", "A coupling's neighbours are the number of such pairs that an atom of its first site has, on average.", "An element's sites are numbered as they come in the structure."], "caution": "Some of these results are doubtful; see the notes after them.", "structure": {"cell": {"a": 17.704, "b": 5.237, "c": 6.856, "beta": 107}, "sites": [["Y", "4i", 0.0898, 0, 0.44], ["Y", "4i", 0.1632, 0, 0.9736], ["Y", "4i", 0.2992, 0, 0.6815], ["Y", "4i", 0.4704, 0, 0.2136], ["Pd", "2a", 0, 0, 0], ["Ag", "4i", 0.3159, 0, 0.2769]], "relaxed_in": "r²SCAN", "starting_structure": "a calculated one from the Alexandria database"}, "values": {"curie_temperature_K": null, "mean_field_temperature_K": null, "curie_weiss_temperature_K": 98, "model_keeps_the_order": false, "magnon_bandwidth_meV": null, "mean_spins_with_what_they_induce_μB": {"Y1": 0.61}, "chief_couplings": [{"pair": "Y1–Y1", "distance_Å": 3.51, "neighbours": 1, "J_meV": 14.6}, {"pair": "Y1–Y1", "distance_Å": 5.24, "neighbours": 2, "J_meV": 1.3}, {"pair": "Y1–Y1", "distance_Å": 6.08, "neighbours": 2, "J_meV": 0.6}, {"pair": "Y1–Y1", "distance_Å": 6.3, "neighbours": 2, "J_meV": 2.2}, {"pair": "Y1–Y1", "distance_Å": 6.86, "neighbours": 2, "J_meV": 0.8}, {"pair": "Y1–Y1", "distance_Å": 9.23, "neighbours": 4, "J_meV": -0.49}]}, "ground_state": {"method": "r²SCAN", "program": "dft", "energy_above_hull_meV_per_atom": 51, "magnetic_order": "ferromagnetic"}, "notes_on_the_results": {"notes": ["No d or f shell in it has a moment of over 0.25 μB, so the model takes the atoms with the largest moments for its spins. Such moments needn't act as rigid spins, so its temperatures may be far off.", "In this calculation it is a metal.", "All of one atom's couplings add up to: Y1 +25.4 meV. The model fades them out between 7 and 14 Å, and each sum is of the faded ones, though the chief couplings are given whole.", "Cooled in UppASD, the model ends in another collinear order, 0.65 meV per spin below this order. That gain is 4.9% of the cooled state's energy. In that state the Y1–Y1 pairs at 6.08 Å that are parallel in this order have a mean cosine of −1.00, and the Y1–Y1 pairs at 9.23 Å that are parallel in this order have a mean cosine of −1.00.", "In a classical Monte Carlo (UppASD) the cooled state orders at 51 K, against 103 K in mean field. Since that state isn't the collinear order that was calculated, neither of its temperatures is given as a value. Couplings from small turns may not hold so far from the calculated order, so they suggest only that turning some spins would lower it. Moments this small change their size as they turn, which the model leaves out, so the temperatures may be wrong by a factor of two or more.", "The remaining notes are on the crystal's structure and ground state.", "DFT often gives a metal weak moments that the real one lacks, so this one's may not be real."]}, "run_times": {"this_property": ["r²SCAN single point (11 atoms, 48 k-points, spin-polarised, light settings): 23 s on 4 vCPUs (AMD EPYC).", "r²SCAN single point with exchange couplings (11 atoms, 360 k-points, spin-polarised): 38 min on 16 vCPUs (AMD EPYC).", "UppASD, classical Heisenberg Monte Carlo temperature scan with the model's ground state (2 spins and 70 couplings per cell, supercells of some thousands of spins): 27 s on 16 vCPUs (Intel Xeon).", "Together these used 10 vCPU-hours."]}}